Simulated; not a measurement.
{"material": "YSi on GaAs(001)", "family": "semiconductors under one contact", "design": {"semiconductor": "GaAs", "face": "(001)", "contact": "YSi"}, "name": "YSi on GaAs(001)", "semiconductor": "GaAs", "semiconductor_face": "(001)", "contact": "YSi", "contact_structure": "CrB type", "contact_space_group": "Cmcm", "spin": "none, so any magnetic order is left out", "terminating_element": null, "segregated_element": null, "method": "Periodic cells of alternating semiconductor and contact, each with two interfaces and its own orientation of the contact, which takes the strain. The learned potential PET-MAD chose each cell's endings and arrangement. Our DFT code then relaxed all but the semiconductor's middle in r²SCAN (PAW, 480 eV). A barrier joins r²SCAN's Fermi level to the bulk's HSE06 band edges through the electrostatic potential in that middle, with spin–orbit coupling in the valence edge. It and the interface energy are means of the cell's two interfaces. The interface energy is against the bulk semiconductor and the strained contact, whose strain energy is the learned potential's, at the chemical potentials given, which are in the middle of any range that is left free, and against the pure element for any added atoms. That with no reservoir has each cell at the potentials that favour it least, of those that the two crystals allow. A relaxation has settled once its forces are under 0.12 eV/Å and the next step promises under 0.03 eV, or once they are under 0.35 eV/Å and two steps have gained under 0.03 eV.", "check_against_measurements": {"summary": "The calculated electron barriers were compared with 84 published values, for cleanly laid metals and a few silicides on 16 semiconductors, and their difference between two semiconductors under one contact was 0.42 eV off (root mean square), or 0.38 eV without two partly finished cases. Diamond, SiC, GaN and ZnO were then set aside, as their barriers had been 0.6 to 1.2 eV off in separate checks of changing the contact, and on the other eleven it was 0.30 eV off, against 0.58 eV for predicting none, with barriers that were 0.16 eV too low on average, and nearly 0.4 eV on ZnS, ZnTe and CdTe. The difference between two contacts on one III–V crystal was worse than predicting none, and so was that between two nitrides or other such compounds on Si or Ge. On Ge, counting a later comparison, six of the seven contacts that were calculated under 0.35 eV measure 0.49 to 0.60. The ordered alloys, InAs, GaSb, AlSb, AlP, BP, BAs, BeTe, CdSe, the polar faces of CdS, compound contacts on any of these but Si and Ge, hole barriers, interface energies and the effect of changing the face are unchecked.", "properties": {"electron barrier": {"bar": "missed, with an error in a change of 0.42 eV, against a bar of 0.40 and 1.50 for predicting no change, once two partly finished cases are counted", "least_change_taken_as_resolved": "0.45 eV"}}, "failed": {"a barrier's change between two contacts on one III–V crystal": "an error in a change of 0.22 eV, against a bar of 0.40 and 0.17 for predicting no change", "a barrier's change between two nitrides or other such compounds on Si or Ge": "an error in a change of 0.36 eV, against a bar of 0.40 and 0.26 for predicting no change"}}, "notes": ["arsenic's chemical potential is against its layers as r²SCAN relaxed them, which lie much further apart than in grey arsenic", "every interface is clean and at 0 K; the search lets the outer 3 to 4 Å of each crystal mix, which for a reactive metal can take up most or all of the contact, as that may be only 11 Å thick", "the search is short and can miss the lowest arrangement, and the barriers have no image lowering or band bending", "the k-mesh is shifted to leave out the zone's centre, so states at a band's very edge aren't sampled; a negative barrier means that the Fermi level lies in the band, and its size is rough", "VASP supplied the band edges' small steps from the k-mesh to the true extrema, and the spin–orbit shift"], "caution": "Some of these results are doubtful; see the notes after them.", "electron_barrier_eV": 0.33, "hole_barrier_eV": 0.9, "hse06_band_gap_eV": 1.23, "interface_energy_J_per_m2": -0.96, "interface_energy_with_no_reservoir_J_per_m2": 0.41, "values_are": "means over the cells", "cells_without_a_result": 0, "barrier_standard_error_eV": 0.24, "barrier_standard_error_is": "from the difference between a cell's two interfaces", "chemical_potentials_against_the_elements_eV": {"Ga": -0.45, "As": -0.45, "Y": -0.92, "Si": -0.92}, "cells": [{"contact_face": "(010)", "contact_strains_percent": [4.4, -6.5], "area_angstrom2": 80.4, "formula": "As45Ga40Si20Y33", "electron_barrier_eV": 0.23, "hole_barrier_eV": 1.0, "interface_energy_J_per_m2": -0.99, "k_mesh": [4, 4, 1], "largest_force_eV_per_angstrom": 0.073, "relaxation_settled": true, "thickest_mixed_layer_angstrom": 2.8, "contact_atoms": 53, "contact_atoms_over_3.6_angstrom_from_the_semiconductors": 30, "structure_from_the_learned_potential": {"lattice_angstrom": [[4.01, 8.019, 0.0], [-8.019, 4.01, 0.0], [-0.141, -0.416, 38.931]], "species": ["Si", "Si", "Si", "Si", "Si", "Y", "Y", "Y", "Y", "Y", "Y", "Y", "Y", "Y", "Y", "As", "As", "As", "As", "As", "Ga", "Y", "Ga", "Ga", "Ga", "Ga", "Y", "As", "As", "As", "As", "As", "Ga", "Ga", "Ga", "Ga", "Ga", "As", "As", "As", "As", "As", "Ga", "Ga", "Ga", "Ga", "Ga", "As", "As", "As", "As", "As", "Ga", "Ga", "Ga", "Ga", "Ga", "As", "As", "As", "As", "As", "Ga", "Ga", "Ga", "Ga", "Ga", "As", "As", "As", "As", "As", "Ga", "Ga", "Ga", "Ga", "Ga", "As", "As", "As", "As", "As", "Ga", "Ga", "Ga", "Ga", "Ga", "As", "As", "As", "As", "As", "Y", "Ga", "Ga", "Ga", "Ga", "Ga", "As", "As", "As", "As", "As", "Y", "Y", "Y", "Y", "Y", "Y", "Y", "Y", "Y", "Y", "Si", "Si", "Si", "Si", "Si", "Si", "Si", "Si", "Si", "Si", "Y", "Y", "Y", "Y", "Y", "Y", "Y", "Y", "Y", "Y", "Si", "Si", "Si", "Si", "Si"], "cartesian_positions_angstrom": [[-2.614, 9.411, -16.15], [-0.194, 6.213, -16.138], [-5.799, 7.01, -16.147], [-1.013, 0.582, -16.145], [-3.409, 3.807, -16.127], [-6.226, 4.196, -15.5], [-0.593, 3.398, -15.508], [-2.997, 6.613, -15.431], [0.203, 9.01, -15.46], [2.597, 5.796, -15.409], [-2.565, 9.434, -13.155], [-3.39, 3.824, -13.081], [-5.844, 6.965, -13.035], [-1.022, 0.609, -12.918], [-0.18, 6.225, -12.92], [-0.617, 3.444, -12.721], [-6.212, 4.198, -12.682], [0.199, 9.053, -12.592], [-2.98, 6.637, -12.446], [2.609, 5.745, -12.393], [-2.697, 10.848, -10.606], [-4.038, 8.194, -10.248], [-0.863, 2.076, -10.3], [-6.336, 6.249, -10.131], [1.28, 6.115, -10.03], [-1.413, 6.027, -10.06], [0.069, 9.728, -9.818], [-1.982, 3.94, -8.814], [1.997, 8.039, -8.609], [-5.985, 4.192, -8.677], [-1.89, 7.956, -8.466], [1.91, 4.18, -8.427], [-7.969, 3.996, -7.182], [-3.97, 4.016, -7.201], [-0.133, 3.969, -7.098], [0.108, 7.932, -6.983], [-4.004, 8.066, -7.017], [-4.002, 2.015, -5.712], [-4.005, 5.993, -5.719], [-3.99, 10.073, -5.673], [-0.013, 1.968, -5.712], [-0.015, 5.943, -5.636], [2.005, 6.015, -4.253], [-2.005, 2.005, -4.253], [-2.005, 6.015, -4.253], [-2.005, 10.024, -4.253], [-6.015, 6.015, -4.253], [2.005, 8.019, -2.835], [-2.005, 4.01, -2.835], [-2.005, 8.019, -2.835], [-6.015, 4.01, -2.835], [2.005, 4.01, -2.835], [-4.01, 8.019, -1.418], [4.01, 8.019, -1.418], [0.0, 4.01, -1.418], [0.0, 8.019, -1.418], [-4.01, 4.01, -1.418], [-4.01, 10.024, 0.0], [0.0, 2.005, 0.0], [0.0, 6.015, 0.0], [-4.01, 2.005, 0.0], [-4.01, 6.015, 0.0], [-2.005, 6.015, 1.418], [-2.005, 10.024, 1.418], [-6.015, 6.015, 1.418], [2.005, 6.015, 1.418], [-2.005, 2.005, 1.418], [-2.005, 8.019, 2.835], [-6.015, 4.01, 2.835], [2.005, 4.01, 2.835], [2.005, 8.019, 2.835], [-2.005, 4.01, 2.835], [0.0, 4.01, 4.253], [0.0, 8.019, 4.253], [-4.01, 4.01, 4.253], [-4.01, 8.019, 4.253], [0.0, 0.0, 4.253], [0.039, 6.0, 5.677], [-4.058, 2.019, 5.674], [-4.096, 6.007, 5.676], [-3.938, 10.032, 5.694], [0.03, 2.005, 5.718], [-2.053, 5.999, 6.945], [-2.042, 1.981, 7.017], [2.094, 6.0, 7.063], [-1.976, 10.096, 7.2], [-6.038, 5.983, 7.245], [-2.027, 7.972, 8.458], [-2.045, 4.027, 8.465], [1.935, 8.015, 8.507], [-5.911, 8.046, 8.704], [-6.005, 4.019, 8.849], [-0.098, 6.001, 9.548], [-0.1, 9.099, 9.808], [0.002, 3.17, 9.861], [-0.205, 0.701, 9.921], [-3.861, 4.732, 10.047], [-3.821, 7.456, 10.078], [-2.791, 8.966, 12.183], [2.865, 8.122, 12.247], [-3.534, 3.411, 12.264], [-0.352, 5.819, 12.338], [-5.977, 6.544, 12.425], [-6.36, 3.753, 12.665], [-0.723, 2.971, 12.661], [0.045, 8.619, 12.7], [2.456, 5.323, 12.742], [-3.181, 6.19, 12.753], [-2.751, 8.976, 15.136], [2.872, 8.196, 15.142], [-0.343, 5.792, 15.176], [-3.564, 3.379, 15.153], [-5.966, 6.575, 15.218], [0.064, 8.599, 15.812], [2.467, 5.392, 15.82], [-6.366, 3.76, 15.821], [-0.757, 2.98, 15.85], [-3.15, 6.181, 15.864], [-1.549, 7.391, 17.414], [-3.952, 10.594, 17.391], [-2.351, 1.777, 17.404], [-4.749, 4.976, 17.429], [0.854, 4.189, 17.43], [-1.146, 10.191, 18.163], [0.454, 1.367, 18.168], [-1.949, 4.583, 18.181], [-4.354, 7.794, 18.179], [1.263, 6.991, 18.171], [-1.547, 7.39, 20.457], [-3.957, 10.589, 20.45], [-2.351, 1.775, 20.452], [-4.748, 4.983, 20.456], [0.865, 4.185, 20.459], [-1.144, 10.194, 21.195], [0.46, 1.37, 21.178], [-1.947, 4.593, 21.213], [-4.351, 7.792, 21.226], [1.265, 6.986, 21.224]]}, "structure_relaxed_in_r2scan": {"lattice_angstrom": [[4.01, 8.019, 0.0], [-8.019, 4.01, 0.0], [-0.131, -0.42, 38.897]], "species": ["Si", "Si", "Si", "Si", "Si", "Y", "Y", "Y", "Y", "Y", "Y", "Y", "Y", "Y", "Y", "As", "As", "As", "As", "As", "Ga", "Y", "Ga", "Ga", "Ga", "Ga", "Y", "As", "As", "As", "As", "As", "Ga", "Ga", "Ga", "Ga", "Ga", "As", "As", "As", "As", "As", "Ga", "Ga", "Ga", "Ga", "Ga", "As", "As", "As", "As", "As", "Ga", "Ga", "Ga", "Ga", "Ga", "As", "As", "As", "As", "As", "Ga", "Ga", "Ga", "Ga", "Ga", "As", "As", "As", "As", "As", "Ga", "Ga", "Ga", "Ga", "Ga", "As", "As", "As", "As", "As", "Ga", "Ga", "Ga", "Ga", "Ga", "As", "As", "As", "As", "As", "Y", "Ga", "Ga", "Ga", "Ga", "Ga", "As", "As", "As", "As", "As", "Y", "Y", "Y", "Y", "Y", "Y", "Y", "Y", "Y", "Y", "Si", "Si", "Si", "Si", "Si", "Si", "Si", "Si", "Si", "Si", "Y", "Y", "Y", "Y", "Y", "Y", "Y", "Y", "Y", "Y", "Si", "Si", "Si", "Si", "Si"], "cartesian_positions_angstrom": [[-2.627, 9.409, -16.145], [-0.211, 6.212, -16.071], [-5.832, 6.993, -16.115], [-1.027, 0.57, -16.091], [-3.423, 3.813, -16.111], [-6.238, 4.185, -15.48], [-0.62, 3.386, -15.477], [-3.019, 6.607, -15.417], [0.192, 9.011, -15.444], [2.583, 5.801, -15.371], [-2.578, 9.452, -13.152], [-3.402, 3.843, -13.074], [-5.876, 6.967, -13.022], [-1.024, 0.602, -12.868], [-0.202, 6.228, -12.885], [-0.632, 3.46, -12.688], [-6.222, 4.208, -12.639], [0.189, 9.054, -12.589], [-3.031, 6.665, -12.5], [2.589, 5.731, -12.327], [-2.684, 10.821, -10.594], [-3.983, 8.146, -10.267], [-0.862, 2.156, -10.309], [-6.356, 6.276, -10.094], [1.316, 6.133, -10.007], [-1.39, 6.007, -10.072], [0.069, 9.751, -9.852], [-1.972, 3.937, -8.758], [1.994, 8.056, -8.576], [-5.984, 4.197, -8.683], [-1.869, 7.955, -8.445], [1.941, 4.198, -8.413], [-7.967, 4.003, -7.204], [-3.973, 4.018, -7.209], [-0.116, 3.967, -7.093], [0.12, 7.931, -6.975], [-3.977, 8.063, -7.019], [-4.005, 2.02, -5.695], [-4.007, 5.992, -5.701], [-3.988, 10.076, -5.67], [-0.007, 1.962, -5.695], [-0.014, 5.94, -5.619], [2.005, 6.015, -4.253], [-2.005, 2.005, -4.253], [-2.005, 6.015, -4.253], [-2.005, 10.024, -4.253], [-6.015, 6.015, -4.253], [2.005, 8.019, -2.835], [-2.005, 4.01, -2.835], [-2.005, 8.019, -2.835], [-6.015, 4.01, -2.835], [2.005, 4.01, -2.835], [-4.01, 8.019, -1.418], [4.01, 8.019, -1.418], [0.0, 4.01, -1.418], [0.0, 8.019, -1.418], [-4.01, 4.01, -1.418], [-4.01, 10.024, 0.0], [0.0, 2.005, 0.0], [0.0, 6.015, 0.0], [-4.01, 2.005, 0.0], [-4.01, 6.015, 0.0], [-2.005, 6.015, 1.418], [-2.005, 10.024, 1.418], [-6.015, 6.015, 1.418], [2.005, 6.015, 1.418], [-2.005, 2.005, 1.418], [-2.005, 8.019, 2.835], [-6.015, 4.01, 2.835], [2.005, 4.01, 2.835], [2.005, 8.019, 2.835], [-2.005, 4.01, 2.835], [0.0, 4.01, 4.253], [0.0, 8.019, 4.253], [-4.01, 4.01, 4.253], [-4.01, 8.019, 4.253], [0.0, 0.0, 4.253], [0.034, 6.006, 5.658], [-4.044, 2.021, 5.665], [-4.1, 6.009, 5.656], [-3.931, 10.032, 5.682], [0.026, 2.005, 5.698], [-2.058, 5.99, 6.946], [-2.031, 2.013, 7.029], [2.09, 5.997, 7.055], [-1.962, 10.09, 7.211], [-6.037, 5.981, 7.241], [-2.036, 7.96, 8.438], [-1.993, 4.044, 8.453], [1.926, 8.021, 8.457], [-5.899, 8.049, 8.652], [-5.993, 4.012, 8.825], [-0.091, 6.011, 9.619], [-0.102, 8.971, 9.849], [0.103, 3.175, 9.936], [-0.22, 0.708, 9.918], [-3.832, 4.704, 10.026], [-3.842, 7.449, 10.098], [-2.781, 8.973, 12.182], [2.857, 8.127, 12.22], [-3.539, 3.388, 12.218], [-0.355, 5.814, 12.386], [-5.991, 6.542, 12.358], [-6.356, 3.75, 12.615], [-0.735, 2.962, 12.682], [0.029, 8.621, 12.689], [2.46, 5.323, 12.73], [-3.192, 6.18, 12.727], [-2.755, 8.977, 15.127], [2.864, 8.192, 15.124], [-0.343, 5.794, 15.188], [-3.577, 3.378, 15.13], [-5.963, 6.583, 15.192], [0.052, 8.597, 15.809], [2.464, 5.388, 15.811], [-6.368, 3.763, 15.792], [-0.755, 2.988, 15.816], [-3.16, 6.179, 15.82], [-1.556, 7.392, 17.443], [-3.952, 10.592, 17.418], [-2.355, 1.771, 17.423], [-4.748, 4.977, 17.439], [0.85, 4.177, 17.455], [-1.151, 10.196, 18.149], [0.456, 1.369, 18.148], [-1.952, 4.58, 18.167], [-4.358, 7.791, 18.164], [1.261, 6.987, 18.163], [-1.552, 7.38, 20.448], [-3.958, 10.599, 20.436], [-2.354, 1.769, 20.446], [-4.755, 4.977, 20.441], [0.854, 4.183, 20.46], [-1.157, 10.177, 21.14], [0.469, 1.377, 21.15], [-1.962, 4.586, 21.184], [-4.359, 7.794, 21.191], [1.261, 6.977, 21.206]]}}, {"contact_face": "(010)", "contact_strains_percent": [4.4, -6.5], "area_angstrom2": 64.3, "formula": "As36Ga33Si16Y26", "electron_barrier_eV": 0.42, "hole_barrier_eV": 0.8, "interface_energy_J_per_m2": -0.92, "rough_electron_barriers_at_the_semiconductors_upper_and_lower_faces_from_the_field_in_its_middle_eV": [-0.05, 0.9], "k_mesh": [4, 4, 1], "largest_force_eV_per_angstrom": 0.078, "relaxation_settled": true, "thickest_mixed_layer_angstrom": 3.2, "contact_atoms": 42, "contact_atoms_over_3.6_angstrom_from_the_semiconductors": 24, "structure_from_the_learned_potential": {"lattice_angstrom": [[8.019, 0.0, 0.0], [0.0, 8.019, 0.0], [2.813, -1.356, 39.134]], "species": ["Si", "Si", "Si", "Si", "Y", "Y", "Y", "Y", "Y", "Y", "Y", "Y", "As", "As", "As", "As", "Ga", "Ga", "Ga", "Ga", "Ga", "Y", "As", "As", "As", "As", "Ga", "Ga", "Ga", "Ga", "As", "As", "As", "As", "Ga", "Ga", "Ga", "Ga", "As", "As", "As", "As", "Ga", "Ga", "Ga", "Ga", "As", "As", "As", "As", "Ga", "Ga", "Ga", "Ga", "As", "As", "As", "As", "Ga", "Ga", "Ga", "Ga", "As", "As", "As", "As", "Ga", "Ga", "Ga", "Ga", "As", "As", "As", "As", "Y", "Ga", "Ga", "Ga", "Ga", "As", "As", "As", "As", "Y", "Y", "Y", "Y", "Y", "Y", "Y", "Y", "Si", "Si", "Si", "Si", "Si", "Si", "Si", "Si", "Y", "Y", "Y", "Y", "Y", "Y", "Y", "Y", "Si", "Si", "Si", "Si"], "cartesian_positions_angstrom": [[6.029, 6.018, -16.306], [1.984, 6.019, -16.305], [1.986, 2.01, -16.29], [6.028, 2.009, -16.291], [4.009, 8.021, -15.663], [4.009, 4.015, -15.662], [8.018, 4.013, -15.557], [8.018, 8.023, -15.556], [2.06, 2.01, -13.077], [5.946, 2.008, -13.065], [2.04, 6.018, -13.082], [5.969, 6.018, -13.083], [4.003, 8.016, -12.857], [4.004, 4.02, -12.854], [8.013, 4.051, -12.608], [8.014, 7.985, -12.606], [8.021, 2.003, -10.863], [2.789, 6.003, -10.132], [5.22, 6.006, -10.136], [2.494, 2.001, -9.936], [5.542, 2.0, -9.914], [8.015, 6.018, -9.955], [2.031, 7.975, -8.567], [2.03, 4.044, -8.563], [5.992, 4.051, -8.56], [5.991, 7.97, -8.56], [0.002, 0.018, -7.108], [0.001, 3.984, -7.108], [4.008, 4.061, -7.081], [4.006, 7.961, -7.08], [4.009, 6.011, -5.633], [4.01, 2.002, -5.7], [8.021, 6.012, -5.688], [8.02, 2.002, -5.678], [6.015, 2.005, -4.253], [6.015, 6.015, -4.253], [2.005, 2.005, -4.253], [2.005, 6.015, -4.253], [6.015, 4.01, -2.835], [6.015, 0.0, -2.835], [2.005, 4.01, -2.835], [2.005, 0.0, -2.835], [0.0, 0.0, -1.418], [0.0, 4.01, -1.418], [4.01, 0.0, -1.418], [4.01, 4.01, -1.418], [0.0, 2.005, 0.0], [0.0, 6.015, 0.0], [4.01, 2.005, 0.0], [4.01, 6.015, 0.0], [2.005, 6.015, 1.418], [2.005, 2.005, 1.418], [6.015, 6.015, 1.418], [6.015, 2.005, 1.418], [2.005, 0.0, 2.835], [2.005, 4.01, 2.835], [6.015, 0.0, 2.835], [6.015, 4.01, 2.835], [4.01, 4.01, 4.253], [4.01, 0.0, 4.253], [8.019, 4.01, 4.253], [8.019, 0.0, 4.253], [4.054, 6.008, 5.707], [4.013, 2.021, 5.72], [7.997, 6.0, 5.668], [8.008, 2.007, 5.68], [1.975, 6.0, 7.004], [1.975, 2.034, 7.094], [6.084, 6.05, 7.16], [6.033, 1.978, 7.125], [1.989, 7.999, 8.446], [1.991, 4.067, 8.633], [6.145, 3.936, 8.713], [5.985, 0.071, 8.725], [4.052, 6.013, 9.386], [0.09, 7.532, 9.9], [4.093, 3.108, 9.965], [0.098, 4.966, 10.052], [3.73, 0.601, 10.401], [4.758, 4.71, 12.102], [0.786, 0.672, 12.19], [0.91, 4.632, 12.404], [4.995, 0.674, 12.648], [6.876, 6.62, 12.711], [2.854, 6.764, 12.784], [6.856, 2.715, 12.763], [2.859, 2.608, 12.775], [4.803, 4.668, 15.166], [0.79, 0.645, 15.181], [0.802, 4.666, 15.221], [4.814, 0.655, 15.333], [6.828, 2.675, 15.865], [2.806, 6.666, 15.886], [2.803, 2.666, 15.882], [6.828, 6.654, 15.893], [4.814, 6.644, 17.489], [4.808, 2.686, 17.482], [0.805, 6.671, 17.464], [0.811, 2.657, 17.452], [2.806, 4.665, 18.229], [2.809, 0.654, 18.238], [6.829, 4.66, 18.22], [6.826, 0.659, 18.217], [4.807, 6.668, 20.511], [4.806, 2.658, 20.51], [0.816, 6.672, 20.506], [0.818, 2.654, 20.506], [2.808, 4.664, 21.289], [2.812, 0.653, 21.296], [6.824, 4.662, 21.229], [6.818, 0.654, 21.232]]}, "structure_relaxed_in_r2scan": {"lattice_angstrom": [[8.019, 0.0, 0.0], [0.0, 8.019, 0.0], [2.814, -1.355, 39.169]], "species": ["Si", "Si", "Si", "Si", "Y", "Y", "Y", "Y", "Y", "Y", "Y", "Y", "As", "As", "As", "As", "Ga", "Ga", "Ga", "Ga", "Ga", "Y", "As", "As", "As", "As", "Ga", "Ga", "Ga", "Ga", "As", "As", "As", "As", "Ga", "Ga", "Ga", "Ga", "As", "As", "As", "As", "Ga", "Ga", "Ga", "Ga", "As", "As", "As", "As", "Ga", "Ga", "Ga", "Ga", "As", "As", "As", "As", "Ga", "Ga", "Ga", "Ga", "As", "As", "As", "As", "Ga", "Ga", "Ga", "Ga", "As", "As", "As", "As", "Y", "Ga", "Ga", "Ga", "Ga", "As", "As", "As", "As", "Y", "Y", "Y", "Y", "Y", "Y", "Y", "Y", "Si", "Si", "Si", "Si", "Si", "Si", "Si", "Si", "Y", "Y", "Y", "Y", "Y", "Y", "Y", "Y", "Si", "Si", "Si", "Si"], "cartesian_positions_angstrom": [[6.023, 6.02, -16.328], [1.988, 6.02, -16.32], [1.987, 2.011, -16.287], [6.019, 2.01, -16.302], [4.004, 8.025, -15.723], [4.005, 4.016, -15.721], [8.014, 4.017, -15.616], [8.015, 8.024, -15.616], [2.058, 2.01, -13.137], [5.952, 2.01, -13.132], [2.045, 6.02, -13.084], [5.966, 6.021, -13.087], [4.006, 8.028, -12.894], [4.006, 4.012, -12.895], [8.014, 4.04, -12.66], [8.014, 7.999, -12.662], [8.017, 2.009, -10.891], [2.795, 6.014, -10.143], [5.214, 6.014, -10.146], [2.404, 2.004, -9.908], [5.615, 2.005, -9.903], [8.014, 6.013, -10.043], [2.029, 7.963, -8.544], [2.029, 4.066, -8.545], [5.987, 4.068, -8.544], [5.988, 7.961, -8.544], [-0.001, 0.009, -7.102], [-0.001, 4.001, -7.102], [4.008, 4.055, -7.07], [4.009, 7.974, -7.07], [4.01, 6.014, -5.623], [4.01, 2.005, -5.677], [8.02, 6.015, -5.659], [8.019, 2.005, -5.673], [6.015, 2.005, -4.253], [6.015, 6.015, -4.253], [2.005, 2.005, -4.253], [2.005, 6.015, -4.253], [6.015, 4.01, -2.835], [6.015, 0.0, -2.835], [2.005, 4.01, -2.835], [2.005, 0.0, -2.835], [0.0, 0.0, -1.418], [0.0, 4.01, -1.418], [4.01, 0.0, -1.418], [4.01, 4.01, -1.418], [0.0, 2.005, 0.0], [0.0, 6.015, 0.0], [4.01, 2.005, 0.0], [4.01, 6.015, 0.0], [2.005, 6.015, 1.418], [2.005, 2.005, 1.418], [6.015, 6.015, 1.418], [6.015, 2.005, 1.418], [2.005, 0.0, 2.835], [2.005, 4.01, 2.835], [6.015, 0.0, 2.835], [6.015, 4.01, 2.835], [4.01, 4.01, 4.253], [4.01, 0.0, 4.253], [8.019, 4.01, 4.253], [8.019, 0.0, 4.253], [4.04, 6.008, 5.687], [4.0, 2.018, 5.704], [7.981, 5.999, 5.659], [8.0, 2.01, 5.677], [1.965, 5.996, 7.0], [1.964, 2.047, 7.101], [6.06, 6.021, 7.152], [6.018, 1.972, 7.125], [1.992, 7.999, 8.42], [1.988, 4.074, 8.612], [6.131, 3.913, 8.681], [5.961, 0.056, 8.698], [4.049, 6.024, 9.437], [0.094, 7.546, 9.891], [4.094, 3.1, 10.002], [0.076, 4.961, 10.072], [3.649, 0.626, 10.488], [4.833, 4.709, 12.11], [0.88, 0.689, 12.15], [0.981, 4.66, 12.375], [5.046, 0.702, 12.615], [6.937, 6.64, 12.717], [2.912, 6.761, 12.851], [6.93, 2.72, 12.764], [2.905, 2.636, 12.846], [4.832, 4.66, 15.184], [0.816, 0.647, 15.182], [0.816, 4.661, 15.224], [4.829, 0.652, 15.328], [6.847, 2.669, 15.838], [2.828, 6.662, 15.856], [2.828, 2.666, 15.856], [6.86, 6.653, 15.825], [4.801, 6.648, 17.552], [4.806, 2.685, 17.536], [0.799, 6.679, 17.495], [0.795, 2.653, 17.511], [2.802, 4.663, 18.219], [2.814, 0.661, 18.224], [6.821, 4.666, 18.202], [6.819, 0.658, 18.199], [4.807, 6.672, 20.512], [4.812, 2.658, 20.514], [0.818, 6.675, 20.506], [0.808, 2.657, 20.504], [2.813, 4.664, 21.242], [2.807, 0.658, 21.259], [6.818, 4.664, 21.184], [6.826, 0.656, 21.183]]}}], "notes_on_the_results": {"notes": ["in cells 1 and 2 the two interfaces together are rich in the semiconductor's anions, as the search could choose among a face's endings and add atoms; a real contact with fewer to draw on could have another barrier", "at electron barriers under 0.23 eV the Fermi level is inside r²SCAN's own conduction band, whose electrons may hold the barrier up", "in all of its cells the two crystals have mixed, so the interface isn't abrupt: the barrier there is that of the mixed layer found, and not of the contact's own crystal and face, and the interface energy includes the heat of that reaction, as far as this thin cell and short search let it go", "the search could add or remove atoms at the chemical potentials given, as if from a reservoir, and the interface energy includes what that gained; had the two crystals been their only source, with pure elements left over, the same cells would give 0.41 J/m², or less if those elements reacted in turn", "the calculated gap is 0.2 to 0.4 eV narrower than the measured one"]}, "run_times": ["structure search with the learned potential PET-MAD, 6 runs (105 to 143 atoms): 457 to 669 s each on 16 vCPUs (AMD EPYC).", "r²SCAN relaxation in our DFT code, 2 runs (111 to 138 atoms): 78 to 126 s each on 16 vCPUs (AMD EPYC).", "r²SCAN single point in our DFT code (138 atoms): 619 s on 60 vCPUs (Intel Xeon).", "r²SCAN single point in our DFT code (111 atoms): 177 s on 16 vCPUs (AMD EPYC)."]}